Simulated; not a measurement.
{"formula": "BiGaSe3", "space_group": "Ama2", "property": "Bader charges", "method": {"name": "r²SCAN+rVV10, with Bader's analysis of the density", "program": "our DFT code", "known_error": "In our tests on over 100 crystals, our DFT code's and VASP's mean charges of an element differed by 0.01 e in the median, and by about 0.3 e at most, in perchlorates, where our DFT code's match a calculation with all the electrons."}, "notes": ["Sites are numbered by element in the order of the structure's list, and are given only where an element's atoms differ by 0.05 e or more.", "A Bader charge is not an oxidation state: in a salt it's usually smaller, and in an alloy it also counts how the atoms share the space.", "Our own script averages the atoms' charges, and gives any maximum of the density on a bond between two like atoms of a non-metal or metalloid to those atoms.", "The values leave out spin–orbit coupling.", "The remaining notes are on the crystal's structure and ground state.", "Without spin–orbit coupling, the gap in r²SCAN+rVV10 of a compound of Pb, Bi or Po can be far wider than the real one, as it is in PbTe and Bi₂Te₃.", "With spin–orbit coupling a gap in r²SCAN+rVV10 is usually too narrow, so it needn't be nearer the real one than the gap without."], "structure": {"cell": {"a": 4.016, "b": 22.262, "c": 6.473}, "sites": [["Bi", "4b", 0.25, 0.162, 0], ["Ga", "4b", 0.25, 0.3841, 0.0516], ["Se", "4b", 0.25, 0.0681, 0.7096], ["Se", "4b", 0.25, 0.2865, 0.2119], ["Se", "4b", 0.25, 0.4114, 0.6987]], "relaxed_in": "r²SCAN+rVV10", "starting_structure": "a calculated one from the Alexandria database"}, "values": {"mean_charges_e": {"Bi": 1.16, "Ga": 1.05, "Se": -0.74}, "charges_of_unlike_sites_e": {"Se1": -0.69, "Se2": -0.82, "Se3": -0.71}, "mean_basin_volumes_Å3": {"Bi": 24.5, "Ga": 15.3, "Se": 35.0}}, "ground_state": {"method": "r²SCAN+rVV10", "program": "our DFT code", "energy_above_hull_meV_per_atom": 35, "magnetic_order": "none"}, "run_times": {"this_property": ["Our DFT code, r²SCAN+rVV10 single point with Bader charges (10 atoms, 144 k-points): 61 s on 4 vCPUs (AMD EPYC)."]}}